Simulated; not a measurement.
{"formula": "CsGdTe2", "space_group": "R-3m", "property": "orbital make-up of the electronic states", "method": {"name": "r²SCAN+rVV10, with Löwdin's projections of the states", "program": "our DFT code", "known_error": "In our tests on 61 crystals, our DFT code and VASP agreed within 0.05 eV on a centre and 1 point on a share nine times in ten, but another choice of orbitals often changes a share by 10 to 60% of itself, and typically moves a centre by 0.1 eV, or by 0.3 for an early metal's d and 0.7 for a metal's p."}, "notes": ["Our DFT code projects the states on free atoms' orbitals, made orthogonal by Löwdin's method, and our own script averages over energy, so counts and shares are approximate.", "A shell's centre is the mean energy of the middle 80% of its filled states, over all its element's atoms, and its marks are the means around their 10% and 90% points. Its count includes its share of the bonds, so a formally empty shell has one too.", "r²SCAN puts Gd's filled 4f states about 3 eV too high, and its empty ones too low.", "Energies are from the valence-band top, and states are counted down to −12 eV, or −17 for Cs 5p, Gd 5d, Te 5s and Te 5p. A shell may have gaps between its marks, so its centre is a mean and needn't be a level. Weight in a distant band can pull a mark far out, and the centre too.", "The shares of the highest filled and the lowest empty state are means over any states that are degenerate with them. Those within 0.3 eV can differ, since a flatter band nearby can outweigh that state.", "The rest of the states lies in shells that aren't named, such as most elements' outer s, or in no orbital, as between the atoms. Most metals' empty p shells aren't projected on, so their neighbours' counts and shares take in part of that weight.", "The empty d shell of Cs isn't projected on, so the other atoms' shares take in part of that weight.", "The d shell of Gd is wide enough to take in part of the neighbours' states, so its weight in the filled states can be too high.", "These states are calculated without spin–orbit coupling, which would split Cs 5p, Gd 4f and Te 5p.", "The remaining notes are on the crystal's structure and ground state.", "The gap in r²SCAN+rVV10 is typically 20 to 30% too narrow, by our tests.", "With spin–orbit coupling a gap in r²SCAN+rVV10 is usually too narrow, so it needn't be nearer the real one than the gap without.", "r²SCAN+rVV10 can choose the wrong magnetic order, or give one to a crystal that really has none."], "structure": {"cell": {"a": 4.541, "c": 26.573}, "sites": [["Cs", "3a", 0, 0, 0], ["Gd", "3b", 0, 0, 0.5], ["Te", "6c", 0, 0, 0.2309]], "relaxed_in": "r²SCAN+rVV10", "starting_structure": "a calculated one from the Alexandria database"}, "values": {"filled_shells": {"Cs 5p": {"electrons_per_atom": 6.0, "centre_eV": -8.63, "lower_mark_eV": -9.1, "upper_mark_eV": -8.4}, "Gd 5d": {"electrons_per_atom": 1.8, "centre_eV": null, "lower_mark_eV": null, "upper_mark_eV": -1.1}, "Gd 4f": {"electrons_per_atom": 7.1, "centre_eV": -5.05, "lower_mark_eV": -5.1, "upper_mark_eV": -5.0}, "Te 5s": {"electrons_per_atom": 1.7, "centre_eV": -10.08, "lower_mark_eV": -10.4, "upper_mark_eV": -9.0}, "Te 5p": {"electrons_per_atom": 4.8, "centre_eV": -1.52, "lower_mark_eV": -2.6, "upper_mark_eV": -0.6}}, "shares_within_0.3_eV_of_the_valence_band_top_percent": {"Te 5p": 90, "Gd 4f": 4, "Gd 5d": 4, "the rest": 2}, "shares_within_0.3_eV_of_the_conduction_band_bottom_percent": {"Gd 5d": 52, "Gd 4f": 27, "Te 5p": 4, "the rest": 16}, "shares_of_the_highest_filled_state_percent": {"Te 5p": 93, "Gd 4f": 5, "the rest": 1}, "shares_of_the_lowest_empty_state_percent": {"Gd 5d": 71, "Te 5p": 4, "the rest": 24}}, "ground_state": {"method": "r²SCAN+rVV10", "program": "our DFT code", "energy_above_hull_meV_per_atom": 0, "magnetic_order": "antiferromagnetic"}, "notes_on_the_results": {"notes": ["Part of Gd 5d lies far down, among the s bands, which pull its lower mark down to −8.8 eV, and can pull its centre too, which comes out at −2.31 eV, so neither is given as a value.", "The highest energy at which Cs 5p holds most of the states is −8.23 eV, and the next band begins 3.15 eV above that."]}, "run_times": {"this_property": ["Our DFT code, r²SCAN+rVV10 single point with density of states (8 atoms, 144 k-points, 1,183-point k-mesh for the density of states, spin-polarised): 2.3 min on 16 vCPUs (Intel Xeon)."]}}